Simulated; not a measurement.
{"formula": "V2Ni3Ru3", "space_group": "Pmmm", "property": "Mössbauer parameters", "of": {"nucleus": "99Ru"}, "method": {"name": "r²SCAN", "program": "dft", "known_error": "In our tests its isomer shifts missed 11 measured ones by 0.06 mm/s on average, of a range of 1.9."}, "notes": ["The parameters are for atoms at rest. Velocities are for the γ ray of 89.4 keV. The coupling is eQVzz, for the excited level's tabulated quadrupole moment Q of +231 mb (Stone, IAEA, INDC(NDS)-0833, 2021). A site's number counts its element's sites in the structure's order.", "The hyperfine field rests on the calculated magnetic order, leaves out its orbital and dipolar parts, which can be as large, and isn't given as a value. In our tests on two oxides, with parallel spins, it was 0.9 and 2.9 times the measured one.", "The isomer shift is against Ru metal, from the density at the nucleus by a straight line that is fitted to the measured shifts of 11 sites. Four of those are complex ions, which we calculated in salts of our own choice. We haven't compared this nucleus's calculated couplings with measured ones.", "The gradients are those of the magnetic state, whose order, uneven filling of the orbitals or slight distortion can give a site a gradient or an asymmetry that the structure's symmetry forbids."], "caution": "The crystal's structure or ground state is in some doubt; see the notes after the results.", "values": {"sites": {"Ru1": {"isomer_shift_mm_per_s": 0.07, "quadrupole_coupling_mm_per_s": -0.44, "Vzz_1e21_V_per_m2": -5.72, "asymmetry": 0.16, "Vzz_axis": "along b", "contact_hyperfine_field_T": null}, "Ru2": {"isomer_shift_mm_per_s": 0.11, "quadrupole_coupling_mm_per_s": -0.27, "Vzz_1e21_V_per_m2": -3.48, "asymmetry": 0.8, "Vzz_axis": "along b", "contact_hyperfine_field_T": null}, "Ru3": {"isomer_shift_mm_per_s": 0.1, "quadrupole_coupling_mm_per_s": 0.15, "Vzz_1e21_V_per_m2": 1.89, "asymmetry": 0.12, "Vzz_axis": "along c", "contact_hyperfine_field_T": null}}, "mean_isomer_shift_mm_per_s": 0.09}, "structure": {"cell": {"a": 3.672, "b": 3.768, "c": 7.037}, "sites": [["V", "2q", 0, 0, 0.2472], ["Ni", "1e", 0, 0.5, 0], ["Ni", "2t", 0.5, 0.5, 0.2442], ["Ru", "1b", 0.5, 0, 0], ["Ru", "1d", 0.5, 0, 0.5], ["Ru", "1g", 0, 0.5, 0.5]], "relaxed_in": "r²SCAN", "starting_structure": "a guess, made by putting other elements into a known structure and scaling its cell"}, "ground_state": {"method": "r²SCAN", "program": "dft", "energy_above_hull_meV_per_atom": 23, "magnetic_order": "antiferromagnetic", "kind_of_order_is_decided_in_this_method": false}, "notes_on_the_results": {"notes": ["At Ru1 the calculation gives a contact hyperfine field of size 3.9 T.", "At Ru2 the calculation gives a contact hyperfine field of zero.", "At Ru3, a coarser mesh of k-points changes the quadrupole coupling by 0.01 mm/s.", "At Ru3 the calculation gives a contact hyperfine field of zero.", "By Löwdin's projections, Ru1's d orbitals hold 7.44 electrons, and dxy + dx²−y² − (dxz + dyz)/2 − dz² is +0.01, with z along the axis of Vzz; Ru2's d orbitals hold 7.34 electrons, and dxy + dx²−y² − (dxz + dyz)/2 − dz² is +0.03, with z along the axis of Vzz; Ru3's d orbitals hold 7.33 electrons, and dxy + dx²−y² − (dxz + dyz)/2 − dz² is −0.08, with z along the axis of Vzz. These counts move charge from anions to cations, so they compare only between sites with like neighbours, and to about 0.03 electron. A positive imbalance makes Vzz more positive, but uneven p orbitals, which aren't counted, often outweigh it.", "The remaining notes are on the crystal's structure and ground state.", "The magnetic order is undecided, since the lowest states are too close to rank with confidence. DFT often gives a metal weak moments that the real one lacks, so this one's may not be real."]}, "run_times": {"this_property": ["r²SCAN single point with electric field gradients, 2 runs (16 atoms, spin-polarised): 44 s (462 k-points) and 1.7 min (1,008 k-points) on 16 vCPUs (AMD EPYC).", "r²SCAN single point (16 atoms, 462 k-points, spin-polarised): 65 s on 16 vCPUs (AMD EPYC).", "Together these used 56 vCPU-minutes."]}}